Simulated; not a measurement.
{"material": "Os(0001) on MoN-ended MoN(11−20) (δ-MoN structure)", "family": "metal films on conducting carbides and nitrides", "design": {"metal": "Os(0001)", "substrate": "MoN(11-20):MoN"}, "interface": "Os(0001) on MoN-ended MoN(11−20) (δ-MoN structure)", "metal_structure": "hcp", "model": "A clean film on a clean face, at 0 K. It is strained to a common cell with at least six of its atoms to a layer, and never to a smaller one or a multiple of that, even where the two lattices match, so it usually meets the face at many different sites. The work of adhesion is the work to part them, or twice the metal's surface energy if that is less. The contact angle follows from it by the Young–Dupré equation.", "method": "r²SCAN+rVV10 with PAW at 450 eV, in the DFT code. The learned potential PET-MAD searched for the face's reconstruction and the film's placing, and DFT relaxed the lowest that it found, with the ceramic's lower half held and the film's outer layers rigid. There is no dipole correction. Each material's crystal and surface energy, and an insulator's band edges, were calculated once beforehand, and aren't among this design's timed runs.", "check_against_measurements": {"summary": "The work of adhesion was compared with published wetting, mostly read at second hand (Samsonov 1980, Xiao 1996, Nicholas 1998, Frage 2002, and others). Nearly all is of liquid drops, whose works were divided by 0.78, the median ratio of the liquids' measured tensions to the calculated surface energies. Only six pairs on these crystals were scored, too few for a verdict. Changes between Ag, Cu, Co and Ni on TiN were 0.89 J/m² off, against 1.68 for predicting none. The one change of substrate was 2.7 J/m² off, against a single doubtful angle for Co on ZrN, so the least change is supported only for a change of metal. On TiN and TiC, Ag, Cu, Co and Sn came out 0.5 to 1.2 J/m² too high. Pairs that reacted in the laboratory or were disputed were left out, though some are allowed here, such as Co on TiC. The angle was not scored, and the height is unchecked. Those six are all on the rock salt structure. Two that were found later, Cu on Mo₂C and Ag on Ti₂SnC, were missed by 0.1 and 0.2 J/m². The second was calculated to wet fully, so its value is just twice silver's surface energy. The other structures are unchecked, as are films of Sb, Bi and compounds.", "properties": {"work of adhesion": {"bar": "missed, with an error in a change of 1.30 J/m² where at most 0.45 was allowed, on 4 independent changes where 8 were needed", "least_change_taken_as_resolved": "1.5 J/m²"}}}, "known_limit": "The work to part is the strained film's, while the metal's surface energy is the unstrained one. The contact angle, the cap on the work of adhesion and any interface energy therefore mix the two, and may be biased where the strain changes the film's area by over 5%, as it does in this cell. The size of that bias wasn't calculated.", "warnings": ["This face's ending names its highest atoms, or an ionic crystal's highest cation, which needn't make up its whole outer plane."], "work_of_adhesion_J_per_m2": 4.46, "work_to_part_J_per_m2": 4.46, "work_to_part_before_sides_relax_J_per_m2": 5.16, "work_to_part_by_PET_MAD_J_per_m2": 3.76, "given_back_as_sides_relax_J_per_m2": {"film": 0.19, "ceramic": 0.51}, "contact_angle_degrees": 77, "metal_surface_energy_J_per_m2": 3.64, "ceramic_surface_energy_mean_of_both_faces_J_per_m2": 2.89, "first_layer_above_highest_ceramic_atom_angstrom": 2.04, "first_layer_to_nearest_ceramic_atom": {"Os–Mo": {"least_angstrom": 2.59, "mean_angstrom": 2.63, "film_atoms": 8, "film_atoms_near_the_least": 8, "near_means_within_angstrom": 0.35}, "Os–N": {"least_angstrom": 2.08, "mean_angstrom": 2.57, "film_atoms": 8, "film_atoms_near_the_least": 4, "near_means_within_angstrom": 0.35}}, "in_the_top_angstrom_of_a_cell_of_the_bare_face": "4 N and 4 Mo", "area_angstrom2": 55.8, "film_principal_strains": [0.0481, 0.031], "angle_as_laid_between_film_shortest_in_plane_bond_and_face_shortest_repeat_degrees": 0.0, "k_mesh": [5, 3, 1], "crystals": ["MoN is indexed in P63mc, with a = 5.723 Å, c = 5.630 Å, as DFT relaxed it. It started from the Crystallography Open Database's entry 1532798, which PET-MAD relaxed first."], "structure_relaxed_by_PET_MAD": {"cell_angstrom": [[0.0, 5.63, 0.0], [-9.913, 0.0, 0.0], [0.0, 0.0, 27.695]], "elements": ["Mo", "Mo", "N", "N", "N", "N", "Mo", "Mo", "Mo", "N", "N", "N", "Mo", "Mo", "N", "Mo", "Mo", "Mo", "N", "N", "N", "N", "Mo", "Mo", "N", "N", "N", "Mo", "Mo", "Mo", "Mo", "N", "Mo", "Mo", "N", "N", "N", "N", "Mo", "Mo", "N", "N", "Mo", "N", "Mo", "Mo", "Mo", "N", "Os", "Os", "Os", "Os", "Os", "Os", "Os", "Os", "Os", "Os", "Os", "Os", "Os", "Os", "Os", "Os", "Os", "Os", "Os", "Os", "Os", "Os", "Os", "Os", "Os", "Os", "Os", "Os", "Os", "Os", "Os", "Os"], "positions_angstrom": [[-7.475, 2.851, 6.731], [-2.439, 0.038, 6.731], [-3.948, 1.352, 6.703], [-5.965, 4.166, 6.704], [-2.324, 4.293, 5.5], [-7.59, 1.477, 5.5], [-7.416, 0.028, 6.699], [-2.496, 2.845, 6.699], [-4.79, 2.734, 7.994], [-6.64, 1.51, 8.051], [-3.273, 4.325, 8.051], [-8.922, 4.244, 6.776], [-9.874, 0.001, 8.04], [-0.04, 2.817, 8.04], [-0.991, 1.43, 6.777], [-5.124, 5.549, 7.994], [-2.546, 2.806, 9.38], [-7.367, 5.621, 9.38], [-9.088, 1.361, 9.497], [-0.826, 4.176, 9.497], [-5.782, 4.176, 9.498], [-4.131, 1.361, 9.498], [-2.41, 5.621, 9.615], [-7.503, 2.806, 9.615], [-1.645, 1.503, 10.887], [-8.258, 4.343, 10.892], [-3.305, 4.228, 10.89], [-9.791, 2.822, 10.861], [-5.031, -0.026, 10.89], [-4.891, 2.798, 10.871], [-0.124, 5.628, 10.879], [-6.609, 1.384, 10.897], [-7.502, 2.834, 12.314], [-2.373, 0.021, 12.363], [-4.108, 1.342, 12.316], [-5.798, 4.154, 12.318], [-0.841, 4.143, 12.307], [-9.069, 1.334, 12.321], [-7.301, 5.652, 12.452], [-2.559, 2.826, 12.38], [-6.572, 1.576, 13.719], [-8.344, 4.242, 13.687], [-4.877, 2.754, 13.67], [-3.383, 4.269, 13.688], [-0.028, -0.027, 13.761], [-9.869, 2.75, 13.675], [-4.998, -0.016, 13.746], [-1.612, 1.529, 13.71], [-6.472, 5.225, 15.861], [-6.509, 2.326, 15.77], [-3.817, 3.977, 15.723], [-1.5, 5.224, 15.867], [-3.898, 1.133, 15.854], [-1.561, 2.332, 15.764], [-8.776, 3.956, 15.717], [-8.85, 1.13, 15.848], [-7.254, 3.785, 17.915], [-7.238, 1.003, 17.955], [-4.791, 2.47, 17.889], [-2.296, 3.786, 17.916], [-4.77, 5.246, 17.897], [-2.282, 1.004, 17.956], [-9.752, 2.468, 17.888], [-9.722, 5.246, 17.896], [-6.42, 5.229, 20.04], [-6.42, 2.414, 20.04], [-3.942, 3.822, 20.04], [-1.463, 5.229, 20.04], [-3.942, 1.007, 20.04], [-1.463, 2.414, 20.04], [-8.898, 3.822, 20.04], [-8.898, 1.007, 20.04], [-7.246, 3.822, 22.195], [-7.246, 1.007, 22.195], [-4.768, 2.414, 22.195], [-2.289, 3.822, 22.195], [-4.768, 5.229, 22.195], [-2.289, 1.007, 22.195], [-9.724, 2.414, 22.195], [-9.724, 5.229, 22.195]]}, "structure_relaxed_by_DFT": {"cell_angstrom": [[0.0, 5.63, 0.0], [-9.913, 0.0, 0.0], [0.0, 0.0, 27.695]], "elements": ["Mo", "Mo", "N", "N", "N", "N", "Mo", "Mo", "Mo", "N", "N", "N", "Mo", "Mo", "N", "Mo", "Mo", "Mo", "N", "N", "N", "N", "Mo", "Mo", "N", "N", "N", "Mo", "Mo", "Mo", "Mo", "N", "Mo", "Mo", "N", "N", "N", "N", "Mo", "Mo", "N", "N", "Mo", "N", "Mo", "Mo", "Mo", "N", "Os", "Os", "Os", "Os", "Os", "Os", "Os", "Os", "Os", "Os", "Os", "Os", "Os", "Os", "Os", "Os", "Os", "Os", "Os", "Os", "Os", "Os", "Os", "Os", "Os", "Os", "Os", "Os", "Os", "Os", "Os", "Os"], "positions_angstrom": [[-7.475, 2.851, 6.731], [-2.439, 0.038, 6.731], [-3.948, 1.352, 6.703], [-5.965, 4.166, 6.704], [-2.324, 4.293, 5.5], [-7.59, 1.477, 5.5], [-7.416, 0.028, 6.699], [-2.496, 2.845, 6.699], [-4.79, 2.734, 7.994], [-6.64, 1.51, 8.051], [-3.273, 4.325, 8.051], [-8.922, 4.244, 6.776], [-9.874, 0.001, 8.04], [-0.04, 2.817, 8.04], [-0.991, 1.43, 6.777], [-5.124, 5.549, 7.994], [-2.546, 2.806, 9.38], [-7.367, 5.621, 9.38], [-9.088, 1.361, 9.497], [-0.826, 4.176, 9.497], [-5.782, 4.176, 9.498], [-4.131, 1.361, 9.498], [-2.41, 5.621, 9.615], [-7.503, 2.806, 9.615], [-1.635, 1.497, 10.88], [-8.263, 4.34, 10.89], [-3.316, 4.214, 10.894], [-9.82, 2.809, 10.872], [-4.989, 0.005, 10.877], [-4.925, 2.822, 10.896], [-0.096, 5.625, 10.853], [-6.606, 1.366, 10.92], [-7.491, 2.823, 12.252], [-2.404, 0.005, 12.306], [-4.104, 1.353, 12.308], [-5.8, 4.16, 12.322], [-0.831, 4.155, 12.308], [-9.081, 1.348, 12.318], [-7.33, 5.626, 12.47], [-2.539, 2.819, 12.345], [-6.561, 1.619, 13.708], [-8.358, 4.212, 13.673], [-4.85, 2.747, 13.657], [-3.39, 4.278, 13.662], [-0.026, -0.029, 13.722], [-9.884, 2.749, 13.666], [-5.027, -0.027, 13.69], [-1.618, 1.527, 13.699], [-6.472, 5.28, 15.813], [-6.497, 2.369, 15.74], [-3.804, 3.992, 15.697], [-1.507, 5.276, 15.817], [-3.917, 1.152, 15.815], [-1.545, 2.368, 15.74], [-8.778, 3.965, 15.698], [-8.853, 1.139, 15.81], [-7.238, 3.842, 17.856], [-7.237, 1.048, 17.909], [-4.781, 2.51, 17.855], [-2.276, 3.843, 17.856], [-4.779, 5.296, 17.842], [-2.288, 1.044, 17.907], [-9.742, 2.508, 17.847], [-9.729, 5.298, 17.841], [-6.413, 5.283, 19.949], [-6.413, 2.468, 19.949], [-3.935, 3.876, 19.949], [-1.457, 5.283, 19.949], [-3.935, 1.061, 19.949], [-1.457, 2.468, 19.949], [-8.892, 3.876, 19.949], [-8.892, 1.061, 19.949], [-7.239, 3.876, 22.104], [-7.239, 1.061, 22.104], [-4.761, 2.468, 22.104], [-2.283, 3.876, 22.104], [-4.761, 5.283, 22.104], [-2.283, 1.061, 22.104], [-9.718, 2.468, 22.104], [-9.718, 5.283, 22.104]]}, "run_times": ["search of a film's placings with PET-MAD (80 atoms): 44 s on 16 vCPUs (Intel Xeon).", "r²SCAN+rVV10 relaxation of a slab, 5 runs (32 to 80 atoms): 43 to 373 s each on 16 vCPUs (AMD EPYC)."]}